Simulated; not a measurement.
{"formula": "Ti3TaGa2N2", "space_group": "P3m1", "property": "orbital make-up of the electronic states", "method": {"name": "r²SCAN, with Löwdin's projections of the states", "program": "our DFT code", "known_error": "In our tests on 61 crystals, our DFT code and VASP agreed within 0.05 eV on a centre and 1 point on a share nine times in ten, but another choice of orbitals often changes a share by 10 to 60% of itself, and typically moves a centre by 0.1 eV, or by 0.3 for an early metal's d and 0.7 for a metal's p."}, "notes": ["Our DFT code projects the states on free atoms' orbitals, made orthogonal by Löwdin's method, and our own script averages over energy, so counts and shares are approximate.", "A shell's centre is the mean energy of the middle 80% of its filled states, over all its element's atoms, and its marks are the means around their 10% and 90% points. Its count includes its share of the bonds, so a formally empty shell has one too.", "What a shell has below the lowest energy that is counted, as in the 2s bands of N, O and F, is left out, so its count can be short.", "Energies are from the Fermi level, and states are counted down to −12 eV, or −17 for Ga 4s. A shell may have gaps between its marks, so its centre is a mean and needn't be a level. Weight in a distant band can pull a mark far out, and the centre too.", "Densities of states are of both spins, and are converged to about 5%, except beside narrow peaks and in dips. Those at the Fermi level are averaged over about 0.1 eV, so beside a steep edge they take in its tail.", "The rest of the states lies in shells that aren't named, such as most elements' outer s, or in no orbital, as between the atoms. Most metals' empty p shells aren't projected on, so their neighbours' counts and shares take in part of that weight.", "These states are calculated without spin–orbit coupling, which would split Ta 5d."], "structure": {"cell": {"a": 3.001, "c": 13.434}, "sites": [["Ti", "1a", 0, 0, 0], ["Ti", "1a", 0, 0, 0.3214], ["Ti", "1b", "1/3", "2/3", 0.4934], ["Ta", "1b", "1/3", "2/3", 0.8182], ["Ga", "1a", 0, 0, 0.6533], ["Ga", "1b", "1/3", "2/3", 0.1604], ["N", "1c", "2/3", "1/3", 0.407], ["N", "1c", "2/3", "1/3", 0.9164]], "relaxed_in": "r²SCAN", "starting_structure": "a calculated one, made by putting other elements into a structure from the Materials Project or the Crystallography Open Database and relaxing it with the learned potential PET-OMat"}, "values": {"filled_shells": {"Ti 3d": {"electrons_per_atom": 2.7, "centre_eV": -2.71, "lower_mark_eV": -6.4, "upper_mark_eV": -0.4}, "Ta 5d": {"electrons_per_atom": 3.7, "centre_eV": -3.51, "lower_mark_eV": -7.3, "upper_mark_eV": -0.9}, "Ga 4s": {"electrons_per_atom": 1.2, "centre_eV": -6.59, "lower_mark_eV": -9.6, "upper_mark_eV": -3.2}, "Ga 4p": {"electrons_per_atom": 2.3, "centre_eV": -3.29, "lower_mark_eV": -7.7, "upper_mark_eV": -1.3}, "N 2p": {"electrons_per_atom": 4.1, "centre_eV": -6.06, "lower_mark_eV": -7.5, "upper_mark_eV": -4.6}}, "states_at_the_fermi_level_per_eV_per_atom": 0.45, "mean_states_per_eV_per_atom_in_ranges_from_the_fermi_level": {"−1.5 to 0 eV": 0.37, "−0.3 to 0 eV": 0.45, "0 to 0.3 eV": 0.43, "0 to 1.5 eV": 0.64}, "shares_at_the_fermi_level_percent": {"Ti 3d": 70, "Ta 5d": 15, "Ga 4p": 8, "N 2p": 3, "the rest": 3}, "states_at_the_fermi_level_per_eV_per_atom_of_its_element": {"Ti 3d": 0.84, "Ta 5d": 0.53, "Ga 4s": 0.006, "Ga 4p": 0.14, "N 2p": 0.061}}, "ground_state": {"method": "r²SCAN", "program": "our DFT code", "energy_above_hull_meV_per_atom": 59, "magnetic_order": "none"}, "notes_on_the_results": {"notes": ["Within 1.5 eV of the Fermi level the density of states, per eV and atom and averaged over about 0.1 eV, is highest (0.91) at +1.25 eV. Within 1.5 eV of the Fermi level it is lowest (0.23) at −0.55 eV."]}, "run_times": {"this_property": ["Our DFT code, r²SCAN single point with density of states (8 atoms, 588 k-points, 3,125-point k-mesh for the density of states): 24 s on 16 vCPUs (AMD EPYC)."]}}